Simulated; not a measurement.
{"formula": "C10H10N4NiS4", "space_group": "C2/c", "property": "orbital make-up of the electronic states", "method": {"name": "r²SCAN+rVV10, with Löwdin's projections of the states", "program": "our DFT code", "known_error": "In our tests on 61 crystals, our DFT code and VASP agreed within 0.05 eV on a centre and 1 point on a share nine times in ten, but another choice of orbitals often changes a share by 10 to 60% of itself, and typically moves a centre by 0.1 eV, or by 0.3 for an early metal's d and 0.7 for a metal's p."}, "notes": ["Our DFT code projects the states on free atoms' orbitals, made orthogonal by Löwdin's method, and our own script averages over energy, so counts and shares are approximate.", "A shell's centre is the mean energy of the middle 80% of its filled states, over all its element's atoms, and its marks are the means around their 10% and 90% points. Its count includes its share of the bonds, so a formally empty shell has one too.", "What a shell has below the lowest energy that is counted, as in the 2s bands of N, O and F, is left out, so its count can be short.", "Energies are from the valence-band top, and states are counted down to −12 eV. A shell may have gaps between its marks, so its centre is a mean and needn't be a level. Weight in a distant band can pull a mark far out, and the centre too.", "The shares of the highest filled and the lowest empty state are means over any states that are degenerate with them. Those within 0.3 eV can differ, since a flatter band nearby can outweigh that state.", "The rest of the states lies in shells that aren't named, such as most elements' outer s, or in no orbital, as between the atoms. Most metals' empty p shells aren't projected on, so their neighbours' counts and shares take in part of that weight."], "caution": "The crystal's structure or ground state is in some doubt; see the notes after the results.", "values": {"filled_shells": {"Ni 3d": {"electrons_per_atom": 8.7, "centre_eV": -1.69, "lower_mark_eV": -4.1, "upper_mark_eV": -0.4}, "C 2p": {"electrons_per_atom": 2.6, "centre_eV": -6.13, "lower_mark_eV": -9.9, "upper_mark_eV": -3.1}, "N 2p": {"electrons_per_atom": 3.1, "centre_eV": -4.83, "lower_mark_eV": -8.4, "upper_mark_eV": -2.1}, "H 1s": {"electrons_per_atom": 0.6, "centre_eV": -6.1, "lower_mark_eV": -9.2, "upper_mark_eV": -3.4}, "S 3p": {"electrons_per_atom": 4.2, "centre_eV": -3.33, "lower_mark_eV": -6.8, "upper_mark_eV": -1.1}}, "shares_within_0.3_eV_of_the_valence_band_top_percent": {"S 3p": 37, "Ni 3d": 28, "N 2p": 15, "C 2p": 14, "H 1s": 2, "the rest": 3}, "shares_within_0.3_eV_of_the_conduction_band_bottom_percent": {"C 2p": 30, "S 3p": 29, "N 2p": 25, "Ni 3d": 7, "H 1s": 4, "the rest": 4}, "shares_of_the_highest_filled_state_percent": {"S 3p": 36, "Ni 3d": 30, "C 2p": 15, "N 2p": 15, "H 1s": 3, "the rest": 2}, "shares_of_the_lowest_empty_state_percent": {"C 2p": 30, "S 3p": 29, "N 2p": 25, "Ni 3d": 7, "H 1s": 4, "the rest": 4}}, "structure": {"cell": {"a": 15.17, "b": 13.495, "c": 7.185, "beta": 104.61}, "sites": [["Ni", "4e", 0, 0.1739, 0.25], ["C", "8f", 0.0468, 0.3935, 0.2809], ["C", "8f", 0.0491, 0.0478, 0.7587], ["C", "8f", 0.0505, 0.2263, 0.7939], ["C", "8f", 0.0981, 0.4817, 0.3063], ["C", "8f", 0.1917, 0.1341, 0.7934], ["N", "8f", 0.0935, 0.1326, 0.7656], ["N", "8f", 0.1418, 0.4467, 0.824], ["H", "8f", 0.0663, 0.2405, 0.949], ["H", "8f", 0.0819, 0.2848, 0.7281], ["H", "8f", 0.2123, 0.2096, 0.7731], ["H", "8f", 0.2108, 0.0856, 0.6884], ["H", "8f", 0.2261, 0.108, 0.9378], ["S", "8f", 0.1037, 0.0629, 0.2736], ["S", "8f", 0.1052, 0.2823, 0.3253]], "relaxed_in": "r²SCAN+rVV10", "starting_structure": "a measured one from the Crystallography Open Database"}, "ground_state": {"method": "r²SCAN+rVV10", "program": "our DFT code", "energy_above_hull_meV_per_atom": 249, "magnetic_order": "none"}, "notes_on_the_results": {"notes": ["The remaining notes are on the crystal's structure and ground state.", "Its volume ends 5% smaller than in the measured structure from which it began. The calculation leaves out thermal and zero-point expansion.", "In our tests on crystals of molecules, so narrow a gap in r²SCAN+rVV10 was typically 40 to 50% narrower than HSE06's."]}, "run_times": {"this_property": ["Our DFT code, r²SCAN+rVV10 single point with density of states (58 atoms, 36 k-points, 288-point k-mesh for the density of states): 3.2 min on 16 vCPUs (Intel Xeon)."]}}